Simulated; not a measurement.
{"formula": "KNd(SO4)2·H2O", "space_group": "P2_1/c", "property": "relaxed structure and formation energy", "method": {"name": "r²SCAN", "program": "our DFT code", "known_error": "On compounds of trivalent lanthanides with 4f in the core in our tests, it missed measured volumes by 1.5% and five formation enthalpies by 0.1 eV per atom on average. Its competing phases and elements may have used any of our builds. Put on one zero, their energies agreed within 0.13 meV per atom in nine of ten, but about one magnetic run in fifty ended in another state."}, "notes": ["The hull is built from a list of measured and predicted phases of these elements, in the same method. Most of those were relaxed by a learned potential and then loosely by DFT, which in a few left the potential's cell as it was.", "A label such as H1 counts that element's sites, in the structure's order.", "Our list of phases has no other structure of this formula, so none was compared.", "Nd is calculated as trivalent, with its 4f electrons held in the core, so their moment and levels are left out. Its PAW file is pslibrary's, regenerated with an added f projector that was set by agreement with VASP.", "Holding 4f in the core leaves false steps in formation energy from one lanthanide to the next. In our tests against measurement, and relative to La₂O₃, the sesquioxides in plain r²SCAN are bound too weakly by 0.4 eV for each Pr, 0.25 for Nd and 0.1 for Sm, and too strongly by up to 0.1 for Tb to Er and 0.2 for Tm. Gd's and Lu's, with 4f in the valence, are 0.15 and 0.2 too weak on that scale. The steps are smaller in alloys. The energy above the hull mostly cancels these steps. A frozen 4f shell overstates the lanthanides' contraction. In our r²SCAN tests against measured cells, insulators' volumes were typically 2% too large with Pr or Nd and 1 to 2% too small with Dy to Tm, against 0.5% too large with Y, La or Lu.", "The gap in r²SCAN is usually too narrow, but the 4f levels that are left out, above all Pr's and Tb's, can really lie inside a wide gap, and make the real one narrower still."], "structure": {"cell": {"a": 10.061, "b": 8.497, "c": 10.285, "beta": 118.18}, "sites": [["K", "4e", 0.2149, 0.1845, 0.1907], ["Nd", "4e", 0.2653, 0.6602, 0.0363], ["H", "4e", 0.2734, 0.5147, 0.4254], ["H", "4e", 0.4015, 0.4937, 0.5868], ["S", "4e", 0.0467, 0.6313, 0.1771], ["S", "4e", 0.4822, 0.687, 0.8923], ["O", "4e", 0.0483, 0.746, 0.0688], ["O", "4e", 0.0668, 0.7112, 0.3122], ["O", "4e", 0.0994, 0.049, 0.3868], ["O", "4e", 0.1743, 0.5211, 0.2113], ["O", "4e", 0.3027, 0.5412, 0.5278], ["O", "4e", 0.3329, 0.6082, 0.8333], ["O", "4e", 0.4036, 0.0831, 0.6128], ["O", "4e", 0.4671, 0.6742, 0.2983], ["O", "4e", 0.4755, 0.2634, 0.9555]], "relaxed_in": "r²SCAN", "before_relaxation": {"source": "a calculated one from the Materials Project", "space_group": "P2_1/c", "cell": {"a": 10.11, "b": 8.643, "c": 10.617, "beta": 117.4}, "sites": [["K", "4e", 0.2265, 0.1897, 0.2017], ["Nd", "4e", 0.2619, 0.6561, 0.0281], ["H", "4e", 0.2275, 0.523, 0.4262], ["H", "4e", 0.3895, 0.5127, 0.5477], ["S", "4e", 0.0473, 0.6309, 0.1731], ["S", "4e", 0.4757, 0.682, 0.8828], ["O", "4e", 0.0498, 0.7455, 0.0683], ["O", "4e", 0.0677, 0.708, 0.306], ["O", "4e", 0.099, 0.0504, 0.3871], ["O", "4e", 0.1718, 0.52, 0.203], ["O", "4e", 0.2884, 0.5433, 0.5279], ["O", "4e", 0.3335, 0.5946, 0.8398], ["O", "4e", 0.4038, 0.0794, 0.6102], ["O", "4e", 0.4536, 0.6949, 0.2767], ["O", "4e", 0.4859, 0.2482, 0.9759]]}}, "values": {"formation_energy_eV_per_atom": -2.022, "energy_above_hull_meV_per_atom": 2, "band_gap_eV": 6.37, "gap_is_direct": true, "least_direct_gap_eV": 6.37, "density_g_per_cm3": 3.37, "volume_Å3_per_atom": 12.92, "magnetic_order_without_4f_moments": "none", "dimensions_of_bonding": 3, "is_polar": false, "nearest_neighbours_Å": {"H–O": 0.97, "S–O": 1.47, "Nd–O": 2.41, "K–O": 2.78}, "neighbours": {"K": "9 O at 2.78 to 3.15 Å [1 more O at 3.58 Å]", "Nd": "9 O at 2.41 to 2.65 Å [1 more O at 3.42 Å]", "H1 and H2": "1 O at 0.97 to 0.98 Å, facing 1 O at 1.92 to 1.94 Å (O–H···O 153 to 161°)", "S1 and S2": "4 O at 1.47 to 1.49 Å", "O1, O2, O3, O4, O6, O7 and O9": "1 S at 1.47 to 1.49 Å, 1 Nd at 2.41 to 2.65 Å and 1 K at 2.78 to 3.10 Å", "O5": "2 H at 0.97 and 0.98 Å (106° apart), 1 Nd at 2.57 Å and 1 K at 2.94 Å", "O8": "1 S at 1.49 Å, 1 Nd at 2.50 Å and 1 K at 3.15 Å"}, "shortest_distances_of_other_pairs_Å": {"K–S": 3.52}, "lowest_mixture_of_other_formulas": [{"formula": "KNd(SO4)2", "space_group": "P2_1/c", "share_of_atoms": 0.8, "formation_energy_eV_per_atom": -2.268, "structure_is_from": "the Materials Project"}, {"formula": "H2O", "space_group": "Cmc2_1", "share_of_atoms": 0.2, "formation_energy_eV_per_atom": -1.045, "structure_is_from": "the Materials Project"}], "energy_above_that_mixture_meV_per_atom": 2}, "notes_on_the_results": {"notes": ["DFT reaches this structure both by itself and after a learned potential has taken the relaxation's first steps. No distortion of lower symmetry was looked for, except any that an order of spins or orbitals brings, so the crystal may be unstable against one.", "Through its 9 O, Nd shares edges with 2 S, and corners with 4 S. Through its 4 O, each S shares an edge with 1 Nd, and corners with 2 Nd. That count leaves out K.", "The formation energy is relative to bcc K, double hcp Nd, H₂ molecules, orthorhombic S₈ and O₂ molecules.", "No moments survive from a start with parallel spins.", "The band gap is direct, at Γ."]}, "run_times": {"relaxation_and_ground_state": ["The learned potential PET-OMat, first guess at the structure, which DFT may not use (60 atoms): 28 s on 4 vCPUs (AMD EPYC).", "Our DFT code, r²SCAN single point, 3 runs (60 atoms): from 20 s (16 k-points, spin-polarised) to 23 s (60 k-points) on 16 vCPUs (AMD EPYC), summing to 65 s.", "Our DFT code, r²SCAN relaxation, 2 runs (60 atoms): 17 s (16 k-points, 7 steps) and 25 s (8 k-points, 8 steps) on 16 vCPUs (AMD EPYC).", "Our DFT code, r²SCAN single point with band energies, 2 runs (60 atoms, 16 k-points): 15 s (bands at 5 k-points) and 42 s (bands at 59 k-points) on 16 vCPUs (AMD EPYC).", "Together these used 46 vCPU-minutes."]}}